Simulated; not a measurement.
{"material": "amorphous Fe₆₅Co₁₈Nb₁₇", "nominal_atomic_percent": {"Co": 18.0, "Fe": 65.0, "Nb": 17.0}, "how_its_cells_were_made": "The learned potential PET-OMat-S 1.0 cooled 4 melts of about 100 atoms (starting temperature 1700 to 1900 K) at 14 to 42 K/ps, with its pressure corrected to DFT's, to 45% of their starting temperature, and then to 300 K in a few ps. VASP, in r²SCAN at one k-point, with collinear spin from a ferromagnetic start, then relaxed each glass's atoms and volume at 0 K. So fast a quench leaves more disorder than a real glass has, and the composition may really crystallise or unmix.", "cell": "Number 2 of 4. One cell's values scatter about the glass's.", "atoms_in_the_cell": {"Co": 19, "Fe": 66, "Nb": 17}, "structure": {"method": "A learned potential's quench, relaxed in r²SCAN by VASP.", "cubic_cell_side_angstrom": 10.928, "positions_angstrom": {"Co": [[4.39, 6.75, 10.91], [10.79, 2.69, 1.57], [9.03, 9.9, 7.63], [1.54, 4.49, 2.02], [5.44, 6.73, 6.65], [9.4, 7.81, 6.29], [5.29, 2.79, 1.33], [0.57, 1.38, 10.23], [2.63, 8.61, 9.66], [1.79, 6.09, 7.54], [2.09, 8.72, 7.41], [7.26, 7.08, 5.13], [3.6, 4.28, 0.64], [6.88, 0.11, 6.71], [3.01, 1.29, 4.28], [7.07, 8.49, 7.03], [8.99, 1.37, 0.63], [6.28, 10.27, 3.1], [7.44, 3.49, 9.08]], "Fe": [[7.69, 2.88, 6.26], [9.56, 6.97, 4.1], [5.23, 2.92, 9.95], [3.02, 2.09, 10.1], [2.56, 3.08, 5.73], [10.21, 4.72, 3.18], [10.72, 5.3, 9.1], [5.52, 5.17, 1.76], [4.61, 6.09, 4.23], [7.7, 8.33, 2.97], [10.65, 5.62, 6.5], [1.11, 2.94, 3.73], [9.99, 7.19, 10.72], [1.37, 3.63, 10.72], [0.23, 10.23, 9.15], [2.94, 8.25, 1.2], [3.77, 2.74, 7.87], [10.69, 1.35, 7.68], [5.67, 4.42, 7.79], [3.84, 3.8, 3.47], [10.38, 9.32, 4.1], [1.44, 9.65, 2.61], [6.84, 1.15, 10.47], [8.93, 6.3, 1.72], [8.77, 4.82, 5.14], [7.13, 1.42, 2.05], [9.48, 3.71, 7.69], [4.97, 0.44, 0.87], [10.88, 0.18, 1.39], [8.04, 9.54, 5.12], [3.73, 4.93, 6.48], [7.3, 5.73, 3.25], [10.63, 3.13, 5.64], [4.93, 9.07, 10.46], [5.14, 2.66, 5.57], [0.69, 8.82, 0.2], [8.53, 5.38, 9.99], [8.5, 7.85, 8.86], [6.6, 3.4, 3.56], [1.23, 1.21, 5.93], [9.84, 3.08, 10.1], [5.27, 8.45, 4.8], [5.01, 1.48, 3.23], [3.21, 6.02, 2.2], [5.13, 10.75, 5.06], [6.05, 1.87, 7.89], [6.82, 9.91, 9.09], [3.5, 4.64, 9.27], [0.13, 9.95, 6.45], [5.97, 5.2, 10.17], [6.11, 7.31, 8.9], [9.36, 0.69, 5.71], [9.68, 8.73, 1.76], [3.85, 10.19, 2.78], [6.23, 4.84, 5.41], [2.89, 7.89, 3.66], [4.67, 0.47, 9.27], [10.52, 4.94, 0.68], [0.32, 0.66, 3.79], [3.82, 6.89, 8.46], [8.81, 10.75, 2.92], [3.25, 7.34, 5.98], [3.96, 0.87, 6.62], [7.15, 1.1, 4.58], [7.08, 9.97, 0.98], [0.79, 7.68, 5.47]], "Nb": [[1.8, 6.29, 10.53], [0.06, 7.79, 8.35], [4.62, 9.29, 7.48], [5.24, 7.86, 2.25], [8.52, 1.24, 8.61], [7.24, 7.52, 0.26], [1.3, 3.46, 8.07], [9.14, 9.93, 10.48], [9.18, 2.4, 3.55], [2.24, 0.27, 8.15], [2.5, 9.92, 5.21], [2.51, 1.89, 1.79], [7.91, 5.79, 7.44], [7.88, 3.86, 1.05], [1.75, 5.4, 4.64], [2.54, 10.6, 0.21], [0.66, 7.04, 2.3]]}}, "density": {"method": "The volume that VASP's r²SCAN gave after the learned potential's quench.", "known_error": "Against 31 measured amorphous metals it was 3% high on average, and its root-mean-square error in a change was 9%.", "g_per_cm3": 8.12}}